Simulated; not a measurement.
{"material": "Ru₂P on Si(001)", "family": "metallic compounds on silicon and germanium", "design": {"semiconductor": "Si", "face": "(001)", "contact": "Ru2P"}, "name": "Ru₂P on Si(001)", "semiconductor": "Si", "semiconductor_face": "(001)", "contact": "Ru2P", "contact_structure": "relaxed from COD 9009203", "contact_space_group": "Pnma", "spin": "none, so any magnetic order is left out", "terminating_element": null, "segregated_element": null, "method": "Periodic cells of alternating semiconductor and contact, each with two interfaces and its own orientation of the contact, which takes the strain. The learned potential PET-MAD chose each cell's endings and arrangement. Our DFT code then relaxed all but the semiconductor's middle in r²SCAN (PAW, 480 eV). A barrier joins r²SCAN's Fermi level to the bulk's HSE06 band edges through the electrostatic potential in that middle, with spin–orbit coupling in the valence edge. It and the interface energy are means of the cell's two interfaces. The interface energy is against the bulk semiconductor and the strained contact, whose strain energy is the learned potential's, at the chemical potentials given, which are in the middle of any range that is left free, and against the pure element for any added atoms. That with no reservoir has each cell at the potentials that favour it least, of those that the two crystals allow. A relaxation has settled once its forces are under 0.12 eV/Å and the next step promises under 0.03 eV, or once they are under 0.35 eV/Å and two steps have gained under 0.03 eV.", "check_against_measurements": {"summary": "This method failed its comparison with measurements on such contacts. Against published barriers of 12 compound contacts on Si and Ge, half of them sputtered nitrides and most with one reading, it was 0.30 eV off (root mean square). The difference between two contacts was 0.36 eV off, which is worse than the 0.26 eV of predicting none, and had the right sign in only 7 of 18 pairs that differ by 0.2 eV or more. Three of the nitrides, including the worst miss, had an amorphous layer at the interface, which the calculation lacks, but it fails without them too. SiGe and interface energies are unchecked. So these values are this method's, and aren't known to be a real contact's.", "properties": {}}, "notes": ["every interface is clean and at 0 K; the search lets the outer 3 to 4 Å of each crystal mix, which for a reactive metal can take up most or all of the contact, as that may be only 11 Å thick", "the search is short and can miss the lowest arrangement, and the barriers have no image lowering or band bending", "the k-mesh is shifted to leave out the zone's centre, so states at a band's very edge aren't sampled; a negative barrier means that the Fermi level lies in the band, and its size is rough", "VASP supplied the band edges' small steps from the k-mesh to the true extrema, and the spin–orbit shift"], "caution": "Some of these results are doubtful; see the notes after them.", "electron_barrier_eV": 0.53, "hole_barrier_eV": 0.59, "hse06_band_gap_eV": 1.12, "interface_energy_J_per_m2": 0.35, "interface_energy_with_no_reservoir_J_per_m2": 0.44, "values_are": "means over the cells", "cells_without_a_result": 0, "barrier_standard_error_eV": 0.08, "barrier_standard_error_is": "from the 0.14 eV by which such a contact's cells usually scatter", "chemical_potentials_against_the_elements_eV": {"Si": 0.0, "Ru": -0.33, "P": -0.66}, "cells": [{"contact_face": "(001)", "contact_strains_percent": [-0.4, -1.3], "area_angstrom2": 88.8, "formula": "P32Ru64Si96", "electron_barrier_eV": 0.45, "hole_barrier_eV": 0.67, "interface_energy_J_per_m2": 0.41, "k_mesh": [4, 2, 1], "largest_force_eV_per_angstrom": 0.119, "relaxation_settled": true, "thickest_mixed_layer_angstrom": 0.0, "contact_atoms": 96, "contact_atoms_over_3.6_angstrom_from_the_semiconductors": 72, "structure_from_the_learned_potential": {"lattice_angstrom": [[7.693, 0.0, 0.0], [0.0, 11.539, 0.0], [-0.005, -4.829, 35.799]], "species": ["Ru", "Ru", "Ru", "Ru", "P", "P", "P", "P", "Ru", "Ru", "Ru", "Ru", "Ru", "Ru", "Ru", "Ru", "P", "P", "P", "P", "Ru", "Ru", "Ru", "Ru", "Si", "Si", "Si", "Si", "Si", "Si", "Si", "Si", "Si", "Si", "Si", "Si", "Si", "Si", "Si", "Si", "Si", "Si", "Si", "Si", "Si", "Si", "Si", "Si", "Si", "Si", "Si", "Si", "Si", "Si", "Si", "Si", "Si", "Si", "Si", "Si", "Si", "Si", "Si", "Si", "Si", "Si", "Si", "Si", "Si", "Si", "Si", "Si", "Si", "Si", "Si", "Si", "Si", "Si", "Si", "Si", "Si", "Si", "Si", "Si", "Si", "Si", "Si", "Si", "Si", "Si", "Si", "Si", "Si", "Si", "Si", "Si", "Si", "Si", "Si", "Si", "Si", "Si", "Si", "Si", "Si", "Si", "Si", "Si", "Si", "Si", "Si", "Si", "Si", "Si", "Si", "Si", "Si", "Si", "Si", "Si", "Ru", "Ru", "Ru", "Ru", "P", "P", "P", "P", "Ru", "Ru", "Ru", "Ru", "Ru", "Ru", "Ru", "Ru", "P", "P", "P", "P", "Ru", "Ru", "Ru", "Ru", "Ru", "Ru", "Ru", "Ru", "P", "P", "P", "P", "Ru", "Ru", "Ru", "Ru", "Ru", "Ru", "Ru", "Ru", "P", "P", "P", "P", "Ru", "Ru", "Ru", "Ru", "Ru", "Ru", "Ru", "Ru", "P", "P", "P", "P", "Ru", "Ru", "Ru", "Ru", "Ru", "Ru", "Ru", "Ru", "P", "P", "P", "P", "Ru", "Ru", "Ru", "Ru"], "cartesian_positions_angstrom": [[3.84, 0.413, -13.914], [7.686, 0.413, -13.914], [7.69, 6.274, -13.743], [3.843, 6.274, -13.743], [1.925, 2.027, -13.428], [5.771, 2.026, -13.428], [5.767, 7.868, -13.296], [1.921, 7.867, -13.296], [5.769, 4.316, -13.338], [1.922, 4.316, -13.338], [5.765, 10.152, -13.122], [1.919, 10.152, -13.122], [7.695, 2.679, -12.33], [3.848, 2.679, -12.33], [3.843, 8.414, -12.092], [7.689, 8.414, -12.092], [7.692, 4.88, -11.908], [3.846, 4.88, -11.908], [3.846, 10.784, -11.841], [7.693, 10.784, -11.841], [5.768, 6.255, -11.515], [1.922, 6.255, -11.515], [1.928, 0.794, -11.437], [5.774, 0.794, -11.436], [3.849, 1.678, -10.288], [0.003, 1.678, -10.288], [3.849, 6.936, -10.177], [7.696, 6.936, -10.177], [3.852, 9.354, -9.884], [0.005, 9.354, -9.884], [5.783, 5.917, -9.018], [1.937, 5.917, -9.018], [1.926, 1.778, -8.912], [5.772, 1.778, -8.912], [1.928, 9.638, -8.645], [5.775, 9.638, -8.645], [1.93, 3.881, -7.706], [5.776, 3.881, -7.706], [1.922, 7.663, -7.411], [5.768, 7.663, -7.411], [1.923, 0.027, -7.374], [5.77, 0.027, -7.374], [3.847, 0.01, -6.061], [3.852, 3.858, -6.244], [3.845, 7.677, -6.079], [0.0, 0.01, -6.061], [0.005, 3.858, -6.244], [-0.002, 7.677, -6.079], [3.846, 1.923, -4.76], [3.846, 5.77, -4.76], [3.846, 9.616, -4.76], [0.0, 1.923, -4.76], [0.0, 5.77, -4.76], [0.0, 9.616, -4.76], [5.77, 9.616, -3.4], [5.77, 1.923, -3.4], [5.77, 5.77, -3.4], [1.923, 9.616, -3.4], [1.923, 1.923, -3.4], [1.923, 5.77, -3.4], [5.77, 11.539, -2.04], [5.77, 3.846, -2.04], [5.77, 7.693, -2.04], [1.923, 11.539, -2.04], [1.923, 3.846, -2.04], [1.923, 7.693, -2.04], [0.0, 7.693, -0.68], [0.0, 0.0, -0.68], [0.0, 3.846, -0.68], [3.846, 7.693, -0.68], [3.846, 0.0, -0.68], [3.846, 3.846, -0.68], [0.0, 9.616, 0.68], [0.0, 1.923, 0.68], [0.0, 5.77, 0.68], [3.846, 9.616, 0.68], [3.846, 1.923, 0.68], [3.846, 5.77, 0.68], [1.923, 5.77, 2.04], [1.923, 9.616, 2.04], [1.923, 1.923, 2.04], [5.77, 5.77, 2.04], [5.77, 9.616, 2.04], [5.77, 1.923, 2.04], [1.923, 7.693, 3.4], [1.923, 11.539, 3.4], [1.923, 3.846, 3.4], [5.77, 7.693, 3.4], [5.77, 11.539, 3.4], [5.77, 3.846, 3.4], [3.846, 3.846, 4.76], [3.846, 7.693, 4.76], [3.846, 0.0, 4.76], [0.0, 3.846, 4.76], [0.0, 7.693, 4.76], [0.0, 0.0, 4.76], [3.844, 5.751, 6.076], [3.845, 9.627, 6.061], [3.846, 1.932, 6.248], [7.691, 5.751, 6.076], [7.691, 9.627, 6.062], [7.692, 1.932, 6.248], [5.768, 9.642, 7.374], [1.921, 9.643, 7.374], [5.767, 5.731, 7.406], [1.921, 5.731, 7.406], [5.768, 1.946, 7.71], [1.922, 1.946, 7.71], [1.924, 7.708, 8.63], [5.77, 7.708, 8.63], [5.773, 11.382, 8.925], [1.926, 11.382, 8.926], [5.763, 3.988, 9.018], [1.916, 3.988, 9.018], [0.0, 7.425, 9.869], [3.846, 7.425, 9.869], [7.687, 5.006, 10.17], [3.841, 5.006, 10.17], [3.849, 11.28, 10.302], [7.694, 11.28, 10.302], [1.929, 10.406, 11.465], [5.775, 10.404, 11.469], [5.764, 4.343, 11.518], [1.918, 4.342, 11.518], [3.842, 8.846, 11.807], [7.688, 8.846, 11.807], [7.687, 2.978, 11.921], [3.841, 2.978, 11.92], [7.686, 6.485, 12.075], [3.839, 6.485, 12.075], [3.844, 0.776, 12.33], [7.69, 0.776, 12.331], [1.914, 8.198, 13.11], [5.761, 8.197, 13.112], [5.764, 2.418, 13.351], [1.918, 2.418, 13.351], [5.762, 5.924, 13.32], [1.916, 5.925, 13.32], [1.919, 0.133, 13.416], [5.765, 0.134, 13.417], [7.688, 4.376, 13.756], [3.842, 4.376, 13.756], [3.836, 10.014, 13.853], [7.682, 10.014, 13.854], [3.84, 1.63, 15.133], [3.84, 7.375, 14.961], [7.686, 1.63, 15.133], [7.687, 7.375, 14.961], [5.762, 3.126, 15.467], [5.763, 8.899, 15.277], [1.915, 3.126, 15.467], [1.916, 8.899, 15.276], [5.762, 11.149, 15.604], [5.762, 5.381, 15.534], [1.915, 11.148, 15.603], [1.916, 5.381, 15.534], [3.838, 3.797, 16.754], [3.838, 9.534, 16.685], [7.685, 3.797, 16.754], [7.685, 9.534, 16.685], [3.838, 0.24, 16.956], [3.84, 6.053, 16.854], [7.685, 0.24, 16.956], [7.686, 6.053, 16.854], [5.762, 1.772, 17.292], [5.762, 7.522, 17.163], [1.915, 1.772, 17.292], [1.916, 7.522, 17.163], [5.76, 10.45, 18.518], [5.761, 4.625, 18.647], [1.914, 10.45, 18.518], [1.915, 4.625, 18.647], [3.838, 3.173, 18.94], [3.837, 8.887, 18.834], [7.684, 3.173, 18.94], [7.684, 8.887, 18.834], [3.838, 0.912, 19.124], [3.838, 6.644, 19.037], [7.684, 0.912, 19.124], [7.684, 6.644, 19.037], [5.761, 2.505, 20.3], [5.761, 8.257, 20.151], [1.914, 2.505, 20.3], [1.915, 8.257, 20.151], [5.761, 0.243, 20.371], [5.762, 6.014, 20.499], [1.915, 0.243, 20.371], [1.916, 6.014, 20.499], [3.839, 4.51, 20.824], [3.84, 10.242, 20.68], [7.686, 4.51, 20.824], [7.686, 10.242, 20.68]]}, "structure_relaxed_in_r2scan": {"lattice_angstrom": [[7.693, 0.0, 0.0], [0.0, 11.539, 0.0], [-0.003, -4.802, 35.821]], "species": ["Ru", "Ru", "Ru", "Ru", "P", "P", "P", "P", "Ru", "Ru", "Ru", "Ru", "Ru", "Ru", "Ru", "Ru", "P", "P", "P", "P", "Ru", "Ru", "Ru", "Ru", "Si", "Si", "Si", "Si", "Si", "Si", "Si", "Si", "Si", "Si", "Si", "Si", "Si", "Si", "Si", "Si", "Si", "Si", "Si", "Si", "Si", "Si", "Si", "Si", "Si", "Si", "Si", "Si", "Si", "Si", "Si", "Si", "Si", "Si", "Si", "Si", "Si", "Si", "Si", "Si", "Si", "Si", "Si", "Si", "Si", "Si", "Si", "Si", "Si", "Si", "Si", "Si", "Si", "Si", "Si", "Si", "Si", "Si", "Si", "Si", "Si", "Si", "Si", "Si", "Si", "Si", "Si", "Si", "Si", "Si", "Si", "Si", "Si", "Si", "Si", "Si", "Si", "Si", "Si", "Si", "Si", "Si", "Si", "Si", "Si", "Si", "Si", "Si", "Si", "Si", "Si", "Si", "Si", "Si", "Si", "Si", "Ru", "Ru", "Ru", "Ru", "P", "P", "P", "P", "Ru", "Ru", "Ru", "Ru", "Ru", "Ru", "Ru", "Ru", "P", "P", "P", "P", "Ru", "Ru", "Ru", "Ru", "Ru", "Ru", "Ru", "Ru", "P", "P", "P", "P", "Ru", "Ru", "Ru", "Ru", "Ru", "Ru", "Ru", "Ru", "P", "P", "P", "P", "Ru", "Ru", "Ru", "Ru", "Ru", "Ru", "Ru", "Ru", "P", "P", "P", "P", "Ru", "Ru", "Ru", "Ru", "Ru", "Ru", "Ru", "Ru", "P", "P", "P", "P", "Ru", "Ru", "Ru", "Ru"], "cartesian_positions_angstrom": [[3.843, 0.459, -13.837], [7.689, 0.459, -13.837], [7.692, 6.366, -13.765], [3.845, 6.366, -13.765], [1.923, 2.092, -13.427], [5.77, 2.092, -13.427], [5.768, 7.879, -13.323], [1.922, 7.879, -13.323], [5.769, 4.378, -13.323], [1.922, 4.378, -13.323], [5.767, 10.139, -13.141], [1.921, 10.139, -13.141], [7.693, 2.733, -12.318], [3.846, 2.733, -12.318], [3.845, 8.462, -12.064], [7.691, 8.462, -12.064], [7.692, 4.934, -11.941], [3.845, 4.934, -11.941], [3.845, 10.802, -11.801], [7.691, 10.802, -11.801], [5.768, 6.313, -11.513], [1.921, 6.313, -11.513], [1.925, 0.802, -11.49], [5.772, 0.802, -11.49], [3.847, 1.722, -10.283], [0.0, 1.722, -10.283], [3.846, 6.964, -10.139], [7.693, 6.964, -10.139], [3.845, 9.39, -9.851], [-0.002, 9.39, -9.851], [5.772, 5.958, -9.007], [1.926, 5.958, -9.007], [1.923, 1.765, -8.914], [5.77, 1.765, -8.914], [1.921, 9.66, -8.63], [5.768, 9.66, -8.63], [1.919, 3.892, -7.723], [5.767, 3.892, -7.723], [1.921, 7.677, -7.401], [5.768, 7.677, -7.401], [1.923, 0.036, -7.359], [5.77, 0.036, -7.359], [3.846, 0.01, -6.054], [3.843, 3.846, -6.261], [3.845, 7.68, -6.079], [-0.0, 0.01, -6.054], [-0.003, 3.846, -6.26], [-0.002, 7.68, -6.079], [3.846, 1.923, -4.76], [3.846, 5.77, -4.76], [3.846, 9.616, -4.76], [0.0, 1.923, -4.76], [0.0, 5.77, -4.76], [0.0, 9.616, -4.76], [5.77, 9.616, -3.4], [5.77, 1.923, -3.4], [5.77, 5.77, -3.4], [1.923, 9.616, -3.4], [1.923, 1.923, -3.4], [1.923, 5.77, -3.4], [5.77, 11.539, -2.04], [5.77, 3.846, -2.04], [5.77, 7.693, -2.04], [1.923, 11.539, -2.04], [1.923, 3.846, -2.04], [1.923, 7.693, -2.04], [0.0, 7.693, -0.68], [0.0, 0.0, -0.68], [0.0, 3.846, -0.68], [3.846, 7.693, -0.68], [3.846, 0.0, -0.68], [3.846, 3.846, -0.68], [0.0, 9.616, 0.68], [0.0, 1.923, 0.68], [0.0, 5.77, 0.68], [3.846, 9.616, 0.68], [3.846, 1.923, 0.68], [3.846, 5.77, 0.68], [1.923, 5.77, 2.04], [1.923, 9.616, 2.04], [1.923, 1.923, 2.04], [5.77, 5.77, 2.04], [5.77, 9.616, 2.04], [5.77, 1.923, 2.04], [1.923, 7.693, 3.4], [1.923, 11.539, 3.4], [1.923, 3.846, 3.4], [5.77, 7.693, 3.4], [5.77, 11.539, 3.4], [5.77, 3.846, 3.4], [3.846, 3.846, 4.76], [3.846, 7.693, 4.76], [3.846, 0.0, 4.76], [0.0, 3.846, 4.76], [0.0, 7.693, 4.76], [0.0, 0.0, 4.76], [3.846, 5.756, 6.08], [3.846, 9.626, 6.052], [3.845, 1.922, 6.261], [7.693, 5.756, 6.08], [7.693, 9.626, 6.052], [7.692, 1.922, 6.261], [5.77, 9.65, 7.356], [1.923, 9.65, 7.356], [5.77, 5.75, 7.402], [1.923, 5.75, 7.402], [5.768, 1.963, 7.726], [1.922, 1.963, 7.726], [1.922, 7.735, 8.629], [5.769, 7.735, 8.629], [5.77, 11.373, 8.919], [1.923, 11.372, 8.919], [5.768, 4.03, 9.007], [1.921, 4.03, 9.007], [-0.001, 7.46, 9.849], [3.846, 7.46, 9.849], [7.691, 5.034, 10.138], [3.844, 5.034, 10.138], [3.847, 11.324, 10.287], [7.693, 11.324, 10.287], [1.926, 10.41, 11.495], [5.772, 10.41, 11.496], [5.768, 4.39, 11.513], [1.921, 4.39, 11.513], [3.844, 8.865, 11.795], [7.69, 8.865, 11.795], [7.691, 3.013, 11.942], [3.844, 3.013, 11.942], [7.69, 6.532, 12.063], [3.844, 6.532, 12.063], [3.845, 0.811, 12.316], [7.692, 0.811, 12.316], [1.919, 8.204, 13.146], [5.766, 8.204, 13.146], [5.768, 2.462, 13.318], [1.921, 2.462, 13.318], [5.767, 5.949, 13.33], [1.92, 5.949, 13.33], [1.922, 0.178, 13.412], [5.768, 0.178, 13.412], [7.69, 4.444, 13.774], [3.844, 4.444, 13.774], [3.841, 10.059, 13.81], [7.687, 10.058, 13.811], [3.843, 1.655, 15.14], [3.842, 7.332, 14.976], [7.689, 1.655, 15.14], [7.689, 7.331, 14.975], [5.765, 3.132, 15.447], [5.766, 8.891, 15.299], [1.919, 3.132, 15.447], [1.919, 8.89, 15.299], [5.765, 11.152, 15.59], [5.766, 5.383, 15.563], [1.918, 11.152, 15.59], [1.919, 5.383, 15.563], [3.842, 3.8, 16.765], [3.842, 9.537, 16.665], [7.689, 3.8, 16.765], [7.688, 9.537, 16.665], [3.842, 0.252, 16.94], [3.842, 6.058, 16.904], [7.688, 0.252, 16.94], [7.689, 6.058, 16.904], [5.765, 1.78, 17.272], [5.765, 7.533, 17.202], [1.919, 1.78, 17.272], [1.919, 7.533, 17.202], [5.765, 10.424, 18.534], [5.765, 4.663, 18.648], [1.918, 10.425, 18.534], [1.918, 4.663, 18.648], [3.842, 3.175, 18.947], [3.841, 8.904, 18.845], [7.688, 3.175, 18.947], [7.688, 8.904, 18.845], [3.842, 0.903, 19.12], [3.841, 6.666, 19.09], [7.688, 0.903, 19.12], [7.688, 6.666, 19.09], [5.765, 2.506, 20.269], [5.764, 8.254, 20.209], [1.918, 2.506, 20.269], [1.918, 8.254, 20.209], [5.765, 0.239, 20.378], [5.765, 6.01, 20.519], [1.918, 0.239, 20.378], [1.919, 6.01, 20.519], [3.842, 4.478, 20.844], [3.842, 10.262, 20.68], [7.688, 4.478, 20.844], [7.688, 10.262, 20.68]]}}, {"contact_face": "(001)", "contact_strains_percent": [-6.0, -6.9], "area_angstrom2": 59.2, "formula": "P24Ru50Si66", "electron_barrier_eV": 0.56, "hole_barrier_eV": 0.56, "interface_energy_J_per_m2": -0.0, "depth_of_the_deepest_atom_whose_bonding_differs_from_the_bulks_angstrom": 5.5, "k_mesh": [6, 4, 1], "largest_force_eV_per_angstrom": 0.054, "relaxation_settled": true, "thickest_mixed_layer_angstrom": 2.2, "contact_atoms": 74, "contact_atoms_over_3.6_angstrom_from_the_semiconductors": 45, "structure_from_the_learned_potential": {"lattice_angstrom": [[3.846, 3.846, 0.0], [-7.693, 7.693, 0.0], [2.863, 1.621, 37.746]], "species": ["Ru", "Ru", "Ru", "P", "P", "P", "Ru", "Ru", "Ru", "Ru", "P", "P", "P", "Ru", "Si", "Si", "Ru", "Ru", "Si", "Ru", "Si", "Si", "Si", "Ru", "Si", "Ru", "Si", "Si", "Si", "Si", "Si", "Si", "Si", "Si", "Si", "Si", "Si", "Si", "Si", "Si", "Si", "Si", "Si", "Si", "Si", "Si", "Si", "Si", "Si", "Si", "Si", "Si", "Si", "Si", "Si", "Si", "Si", "Si", "Si", "Si", "Si", "Si", "Si", "Si", "Si", "Si", "Si", "Si", "Si", "Si", "Si", "Si", "Si", "Si", "Si", "Si", "Si", "Si", "Si", "Si", "Ru", "Si", "Si", "Si", "Ru", "Ru", "Si", "Si", "Ru", "Ru", "P", "P", "Ru", "P", "Ru", "Ru", "Ru", "Ru", "P", "P", "P", "Ru", "Ru", "Ru", "Ru", "Ru", "Ru", "P", "P", "P", "Ru", "Ru", "Ru", "Ru", "Ru", "Ru", "P", "P", "P", "Ru", "Ru", "Ru", "Ru", "Ru", "Ru", "P", "P", "P", "Ru", "Ru", "Ru", "Ru", "Ru", "Ru", "P", "P", "P", "Ru", "Ru", "Ru"], "cartesian_positions_angstrom": [[-1.786, 4.999, -15.504], [0.314, 2.571, -15.342], [-4.553, 7.799, -15.21], [-4.323, 5.574, -14.886], [-6.777, 8.079, -14.886], [-1.793, 2.857, -14.587], [0.61, 5.112, -13.902], [-2.121, 8.119, -13.84], [-4.04, 10.296, -13.749], [-3.252, 4.224, -13.363], [-1.491, 5.944, -13.356], [1.456, 2.96, -13.489], [-4.266, 8.058, -12.918], [-0.517, 1.581, -12.802], [-1.358, 9.1, -11.877], [-3.599, 11.157, -11.582], [-3.072, 6.466, -11.644], [-0.966, 4.463, -11.525], [1.455, 4.411, -11.622], [-5.591, 9.635, -11.4], [-3.281, 4.068, -10.995], [-0.222, 2.386, -10.607], [-3.792, 8.383, -10.41], [-5.644, 6.887, -10.217], [0.146, 5.896, -9.965], [-1.596, 7.874, -9.716], [-2.076, 5.527, -9.376], [-5.372, 9.634, -8.919], [-1.717, 1.908, -8.768], [-2.835, 9.559, -8.456], [-1.937, 3.923, -7.557], [-5.797, 7.745, -7.563], [1.973, 3.828, -7.487], [-1.936, 7.659, -7.371], [0.012, 0.009, -6.116], [0.0, 3.873, -6.172], [0.035, 7.702, -6.112], [-3.906, 7.653, -6.132], [0.0, 1.923, -4.76], [0.0, 5.77, -4.76], [-3.846, 5.77, -4.76], [-3.846, 9.616, -4.76], [-5.77, 5.77, -3.4], [1.923, 1.923, -3.4], [-1.923, 1.923, -3.4], [-1.923, 5.77, -3.4], [-5.77, 7.693, -2.04], [1.923, 3.846, -2.04], [-1.923, 3.846, -2.04], [-1.923, 7.693, -2.04], [0.0, 7.693, -0.68], [-3.846, 7.693, -0.68], [0.0, 0.0, -0.68], [0.0, 3.846, -0.68], [-3.846, 5.77, 0.68], [-3.846, 9.616, 0.68], [0.0, 1.923, 0.68], [0.0, 5.77, 0.68], [-1.923, 1.923, 2.04], [-1.923, 5.77, 2.04], [-1.923, 9.616, 2.04], [-5.77, 9.616, 2.04], [-1.923, 3.846, 3.4], [-1.923, 7.693, 3.4], [-5.77, 7.693, 3.4], [1.923, 3.846, 3.4], [0.0, 0.0, 4.76], [0.0, 3.846, 4.76], [-3.846, 3.846, 4.76], [-3.846, 7.693, 4.76], [-0.09, 1.923, 6.103], [0.054, 5.756, 6.207], [-3.819, 5.779, 6.119], [-3.864, 9.613, 6.088], [-5.929, 8.925, 7.343], [-1.9, 5.803, 7.532], [1.951, 5.81, 7.666], [-1.782, 10.357, 7.484], [2.121, 3.129, 9.122], [-1.891, 7.93, 8.456], [-3.778, 9.486, 8.452], [-4.207, 7.276, 9.289], [-7.178, 8.846, 9.416], [-1.49, 3.776, 9.244], [2.18, 5.245, 10.035], [-2.289, 5.972, 9.964], [-0.265, 8.254, 10.128], [-2.746, 10.468, 10.357], [0.331, 3.188, 10.766], [-5.276, 8.83, 10.872], [-5.106, 11.096, 11.682], [-0.543, 5.288, 11.462], [-2.23, 3.666, 11.543], [-3.101, 7.864, 11.723], [-4.649, 6.234, 11.573], [-1.026, 7.338, 12.304], [1.374, 4.993, 12.718], [-3.433, 9.914, 12.688], [-0.703, 2.633, 13.078], [-5.743, 7.743, 13.184], [-3.359, 5.053, 13.245], [-6.154, 9.962, 13.566], [-1.161, 4.906, 13.783], [-3.5, 7.283, 13.913], [-4.167, 11.962, 14.379], [0.655, 6.922, 14.557], [-1.466, 9.055, 14.576], [1.222, 4.615, 15.092], [-1.317, 7.093, 15.744], [-3.603, 9.813, 15.233], [-0.598, 2.903, 15.527], [-2.937, 5.424, 15.909], [-5.582, 7.752, 15.606], [-5.545, 10.525, 16.202], [-0.255, 5.368, 16.793], [-3.063, 8.131, 16.828], [-7.191, 8.924, 16.663], [-1.97, 3.73, 17.213], [-4.62, 6.395, 17.179], [2.263, 5.116, 17.642], [-0.43, 7.897, 17.837], [-3.319, 10.681, 17.745], [0.33, 3.141, 18.222], [-2.345, 5.981, 18.541], [-5.298, 8.721, 18.404], [-5.275, 10.923, 19.148], [-0.05, 5.731, 19.107], [-2.724, 8.303, 19.172], [-7.741, 8.821, 19.852], [-2.131, 3.362, 19.596], [-4.956, 6.15, 19.461], [1.089, 4.432, 20.602], [-1.013, 7.372, 20.556], [-3.741, 9.893, 20.501], [-0.576, 2.797, 21.303], [-3.2, 5.208, 20.682], [-5.829, 7.858, 20.662], [-6.174, 9.691, 21.984], [-1.25, 4.962, 21.949], [-3.614, 7.397, 21.66]]}, "structure_relaxed_in_r2scan": {"lattice_angstrom": [[3.846, 3.846, 0.0], [-7.693, 7.693, 0.0], [2.854, 1.72, 37.821]], "species": ["Ru", "Ru", "Ru", "P", "P", "P", "Ru", "Ru", "Ru", "Ru", "P", "P", "P", "Ru", "Si", "Si", "Ru", "Ru", "Si", "Ru", "Si", "Si", "Si", "Ru", "Si", "Ru", "Si", "Si", "Si", "Si", "Si", "Si", "Si", "Si", "Si", "Si", "Si", "Si", "Si", "Si", "Si", "Si", "Si", "Si", "Si", "Si", "Si", "Si", "Si", "Si", "Si", "Si", "Si", "Si", "Si", "Si", "Si", "Si", "Si", "Si", "Si", "Si", "Si", "Si", "Si", "Si", "Si", "Si", "Si", "Si", "Si", "Si", "Si", "Si", "Si", "Si", "Si", "Si", "Si", "Si", "Ru", "Si", "Si", "Si", "Ru", "Ru", "Si", "Si", "Ru", "Ru", "P", "P", "Ru", "P", "Ru", "Ru", "Ru", "Ru", "P", "P", "P", "Ru", "Ru", "Ru", "Ru", "Ru", "Ru", "P", "P", "P", "Ru", "Ru", "Ru", "Ru", "Ru", "Ru", "P", "P", "P", "Ru", "Ru", "Ru", "Ru", "Ru", "Ru", "P", "P", "P", "Ru", "Ru", "Ru", "Ru", "Ru", "Ru", "P", "P", "P", "Ru", "Ru", "Ru"], "cartesian_positions_angstrom": [[-1.816, 4.964, -15.497], [0.287, 2.48, -15.305], [-4.615, 7.672, -15.146], [-4.414, 5.443, -14.892], [-6.843, 7.974, -14.893], [-1.827, 2.785, -14.617], [0.615, 5.005, -13.896], [-2.183, 7.944, -13.873], [-4.066, 10.209, -13.724], [-3.282, 4.13, -13.358], [-1.501, 5.831, -13.352], [1.452, 2.861, -13.474], [-4.307, 7.998, -12.888], [-0.567, 1.556, -12.728], [-1.374, 8.952, -11.929], [-3.688, 11.133, -11.548], [-3.105, 6.378, -11.654], [-1.002, 4.429, -11.497], [1.42, 4.333, -11.61], [-5.609, 9.566, -11.344], [-3.298, 3.978, -10.984], [-0.225, 2.371, -10.568], [-3.822, 8.269, -10.353], [-5.665, 6.778, -10.349], [0.11, 5.83, -9.9], [-1.564, 7.812, -9.703], [-2.155, 5.503, -9.415], [-5.336, 9.652, -8.891], [-1.722, 1.921, -8.728], [-2.839, 9.583, -8.502], [-1.949, 3.94, -7.555], [-5.795, 7.754, -7.582], [1.991, 3.834, -7.46], [-1.938, 7.71, -7.366], [0.035, 0.01, -6.102], [-0.002, 3.875, -6.172], [0.034, 7.698, -6.105], [-3.909, 7.655, -6.125], [0.0, 1.923, -4.76], [0.0, 5.77, -4.76], [-3.846, 5.77, -4.76], [-3.846, 9.616, -4.76], [-5.77, 5.77, -3.4], [1.923, 1.923, -3.4], [-1.923, 1.923, -3.4], [-1.923, 5.77, -3.4], [-5.77, 7.693, -2.04], [1.923, 3.846, -2.04], [-1.923, 3.846, -2.04], [-1.923, 7.693, -2.04], [0.0, 7.693, -0.68], [-3.846, 7.693, -0.68], [0.0, 0.0, -0.68], [0.0, 3.846, -0.68], [-3.846, 5.77, 0.68], [-3.846, 9.616, 0.68], [0.0, 1.923, 0.68], [0.0, 5.77, 0.68], [-1.923, 1.923, 2.04], [-1.923, 5.77, 2.04], [-1.923, 9.616, 2.04], [-5.77, 9.616, 2.04], [-1.923, 3.846, 3.4], [-1.923, 7.693, 3.4], [-5.77, 7.693, 3.4], [1.923, 3.846, 3.4], [0.0, 0.0, 4.76], [0.0, 3.846, 4.76], [-3.846, 3.846, 4.76], [-3.846, 7.693, 4.76], [-0.108, 1.933, 6.099], [0.032, 5.764, 6.197], [-3.855, 5.774, 6.129], [-3.846, 9.614, 6.078], [-5.95, 8.998, 7.352], [-1.919, 5.81, 7.501], [1.931, 5.878, 7.653], [-1.776, 10.403, 7.509], [2.092, 3.056, 9.161], [-1.837, 7.941, 8.395], [-3.774, 9.461, 8.434], [-4.164, 7.257, 9.31], [-7.208, 8.807, 9.435], [-1.482, 3.774, 9.202], [2.156, 5.198, 10.003], [-2.216, 6.01, 9.933], [-0.263, 8.192, 10.095], [-2.637, 10.398, 10.321], [0.3, 3.168, 10.78], [-5.308, 8.743, 10.841], [-5.15, 11.076, 11.714], [-0.558, 5.244, 11.461], [-2.274, 3.699, 11.468], [-2.982, 7.794, 11.78], [-4.537, 6.158, 11.564], [-0.937, 7.258, 12.429], [1.356, 5.007, 12.74], [-3.411, 9.901, 12.533], [-0.72, 2.58, 13.079], [-5.737, 7.674, 13.228], [-3.384, 4.999, 13.43], [-6.128, 9.894, 13.569], [-1.175, 4.819, 13.791], [-3.546, 7.263, 13.941], [-4.178, 11.851, 14.306], [0.726, 6.776, 14.778], [-1.634, 9.013, 14.597], [1.197, 4.504, 15.101], [-1.349, 7.061, 15.773], [-3.483, 9.967, 15.54], [-0.436, 2.843, 15.461], [-2.979, 5.452, 15.897], [-5.618, 7.74, 15.669], [-5.524, 10.507, 16.259], [-0.379, 5.269, 16.892], [-3.047, 8.116, 16.94], [-7.123, 8.962, 16.82], [-2.027, 3.626, 17.066], [-4.571, 6.424, 17.241], [2.259, 5.174, 17.598], [-0.404, 7.852, 17.846], [-3.306, 10.716, 17.86], [0.38, 3.17, 18.284], [-2.379, 5.988, 18.66], [-5.252, 8.723, 18.589], [-5.297, 10.947, 19.273], [-0.101, 5.747, 19.167], [-2.775, 8.302, 19.29], [-7.834, 8.857, 19.915], [-2.147, 3.293, 19.617], [-5.0, 6.119, 19.46], [1.038, 4.46, 20.672], [-1.011, 7.425, 20.658], [-3.69, 9.992, 20.635], [-0.611, 2.822, 21.389], [-3.228, 5.191, 20.736], [-5.898, 7.822, 20.731], [-6.208, 9.703, 22.014], [-1.282, 4.977, 21.989], [-3.686, 7.393, 21.644]]}}, {"contact_face": "(011)", "contact_strains_percent": [-1.3, -3.6], "area_angstrom2": 88.8, "formula": "P28Ru62Si97", "electron_barrier_eV": 0.58, "hole_barrier_eV": 0.54, "interface_energy_J_per_m2": 0.65, "k_mesh": [4, 2, 1], "largest_force_eV_per_angstrom": 0.055, "relaxation_settled": true, "thickest_mixed_layer_angstrom": 0.7, "contact_atoms": 90, "contact_atoms_over_3.6_angstrom_from_the_semiconductors": 57, "structure_from_the_learned_potential": {"lattice_angstrom": [[7.693, 0.0, 0.0], [0.0, 11.539, 0.0], [2.945, -3.069, 34.456]], "species": ["P", "P", "P", "P", "Ru", "Ru", "Ru", "Ru", "Ru", "Ru", "Ru", "Ru", "Ru", "Ru", "Ru", "Ru", "P", "P", "P", "P", "Ru", "Ru", "Ru", "Ru", "Si", "Si", "Si", "Ru", "Si", "Si", "Si", "Ru", "Si", "Si", "Si", "Si", "Si", "Si", "Si", "Si", "Si", "Si", "Si", "Si", "Si", "Si", "Si", "Si", "Si", "Si", "Si", "Si", "Si", "Si", "Si", "Si", "Si", "Si", "Si", "Si", "Si", "Si", "Si", "Si", "Si", "Si", "Si", "Si", "Si", "Si", "Si", "Si", "Si", "Si", "Si", "Si", "Si", "Si", "Si", "Si", "Si", "Si", "Si", "Si", "Si", "Si", "Si", "Si", "Si", "Si", "Si", "Si", "Si", "Si", "Si", "Si", "Si", "Si", "Si", "Si", "Si", "Si", "Si", "Si", "Si", "Si", "Si", "Si", "Si", "Si", "Si", "Si", "Si", "Si", "Si", "Si", "Si", "Si", "Si", "Si", "Si", "Si", "Si", "Ru", "Ru", "Ru", "Ru", "Ru", "Ru", "Ru", "Ru", "P", "Ru", "Ru", "Ru", "Ru", "P", "P", "P", "P", "P", "P", "P", "Ru", "Ru", "Ru", "Ru", "Ru", "Ru", "Ru", "Ru", "Ru", "Ru", "Ru", "Ru", "Ru", "Ru", "Ru", "Ru", "P", "P", "P", "P", "P", "P", "P", "P", "Ru", "Ru", "Ru", "Ru", "Ru", "Ru", "Ru", "Ru", "Ru", "Ru", "Ru", "Ru", "Ru", "Ru", "Ru", "Ru", "P", "P", "P", "P"], "cartesian_positions_angstrom": [[2.521, 2.097, -13.987], [6.434, 8.005, -13.952], [6.322, 2.081, -13.835], [2.515, 7.901, -13.844], [6.189, 4.339, -13.852], [2.404, 5.612, -13.852], [2.234, 11.417, -13.843], [6.07, 10.231, -13.851], [4.777, 6.789, -13.041], [0.992, 3.47, -13.016], [0.776, 9.044, -12.794], [4.712, 0.864, -12.654], [3.594, 9.52, -12.497], [7.56, 0.588, -12.507], [3.836, 3.508, -12.487], [7.464, 6.434, -12.41], [5.597, 5.002, -11.779], [5.907, 10.823, -11.613], [1.998, 10.817, -11.569], [2.268, 4.816, -11.583], [2.216, 1.544, -11.473], [2.448, 7.08, -11.45], [6.356, 2.869, -11.335], [5.876, 8.578, -11.287], [0.418, 7.916, -10.6], [4.287, 2.007, -10.59], [4.556, 6.692, -10.535], [0.117, 10.268, -10.343], [3.621, 8.982, -10.249], [0.16, 1.267, -10.202], [7.245, 5.309, -10.21], [1.198, 3.728, -9.937], [1.73, 6.078, -9.287], [2.323, 1.739, -8.986], [5.995, 9.503, -8.927], [5.903, 2.021, -8.892], [1.865, 9.631, -8.762], [5.625, 5.833, -8.647], [1.904, 3.79, -7.625], [5.771, 11.521, -7.624], [1.904, 7.634, -7.484], [2.031, 11.539, -7.436], [5.711, 3.845, -7.432], [5.817, 7.748, -7.37], [3.933, 0.008, -6.109], [3.772, 3.846, -6.15], [3.834, 7.694, -6.116], [0.005, 0.011, -6.181], [0.01, 3.847, -6.147], [0.04, 7.68, -6.067], [3.846, 1.923, -4.76], [3.846, 5.77, -4.76], [3.846, 9.616, -4.76], [0.0, 1.923, -4.76], [0.0, 5.77, -4.76], [0.0, 9.616, -4.76], [5.77, 9.616, -3.4], [5.77, 1.923, -3.4], [5.77, 5.77, -3.4], [1.923, 9.616, -3.4], [1.923, 1.923, -3.4], [1.923, 5.77, -3.4], [5.77, 11.539, -2.04], [5.77, 3.846, -2.04], [5.77, 7.693, -2.04], [1.923, 11.539, -2.04], [1.923, 3.846, -2.04], [1.923, 7.693, -2.04], [0.0, 7.693, -0.68], [0.0, 0.0, -0.68], [0.0, 3.846, -0.68], [3.846, 7.693, -0.68], [3.846, 0.0, -0.68], [3.846, 3.846, -0.68], [0.0, 9.616, 0.68], [0.0, 1.923, 0.68], [0.0, 5.77, 0.68], [3.846, 9.616, 0.68], [3.846, 1.923, 0.68], [3.846, 5.77, 0.68], [1.923, 5.77, 2.04], [1.923, 9.616, 2.04], [1.923, 1.923, 2.04], [5.77, 5.77, 2.04], [5.77, 9.616, 2.04], [5.77, 1.923, 2.04], [1.923, 7.693, 3.4], [1.923, 11.539, 3.4], [1.923, 3.846, 3.4], [5.77, 7.693, 3.4], [5.77, 11.539, 3.4], [5.77, 3.846, 3.4], [3.846, 3.846, 4.76], [3.846, 7.693, 4.76], [3.846, 0.0, 4.76], [0.0, 3.846, 4.76], [0.0, 7.693, 4.76], [0.0, 0.0, 4.76], [3.85, 5.778, 6.122], [3.816, 9.605, 6.139], [3.852, 1.924, 6.111], [7.668, 5.781, 6.138], [7.715, 9.607, 6.131], [7.692, 1.92, 6.102], [5.767, 9.546, 7.454], [1.919, 1.917, 7.456], [1.92, 5.806, 7.473], [5.782, 1.932, 7.465], [5.747, 5.753, 7.529], [1.913, 9.64, 7.572], [5.848, 11.5, 8.742], [1.934, 3.849, 8.79], [5.723, 7.694, 8.976], [1.893, 7.67, 8.98], [5.847, 3.807, 8.951], [2.024, 0.095, 9.008], [0.022, 10.692, 10.071], [3.877, 4.662, 10.082], [4.017, 10.549, 10.099], [0.078, 4.579, 10.145], [7.606, 8.249, 10.389], [3.774, 7.091, 10.399], [3.524, 1.403, 10.561], [6.201, 6.325, 11.061], [2.375, 9.054, 11.073], [5.994, 0.312, 11.107], [2.219, 3.425, 11.145], [1.292, 6.431, 11.209], [5.145, 8.9, 11.327], [5.115, 3.06, 11.335], [1.25, 0.642, 11.411], [7.269, 2.031, 12.212], [7.548, 9.799, 12.338], [3.708, 5.476, 12.376], [3.693, 11.219, 12.424], [7.532, 4.295, 12.449], [7.438, 7.468, 12.684], [3.55, 7.798, 12.693], [3.506, 1.997, 12.818], [1.817, 10.543, 13.475], [5.739, 10.629, 13.493], [1.831, 4.807, 13.529], [5.631, 4.831, 13.554], [5.549, 1.375, 13.635], [1.512, 2.516, 13.673], [5.457, 7.125, 13.742], [1.629, 8.27, 13.74], [4.02, 3.529, 14.587], [4.08, 9.395, 14.577], [0.201, 6.05, 14.613], [0.242, 0.282, 14.481], [3.027, 0.584, 15.048], [3.01, 6.264, 15.09], [6.868, 3.355, 15.088], [6.87, 9.137, 15.062], [1.628, 4.15, 15.952], [1.636, 9.977, 15.893], [5.45, 5.456, 15.94], [5.485, 11.281, 15.931], [5.277, 1.986, 15.984], [5.287, 7.738, 15.983], [1.424, 1.898, 15.969], [1.443, 7.699, 16.004], [7.5, 4.843, 17.059], [7.509, 10.616, 17.036], [3.648, 4.802, 17.098], [3.666, 10.578, 17.024], [3.441, 2.538, 17.166], [3.441, 8.332, 17.099], [7.303, 1.338, 17.127], [7.275, 7.094, 17.099], [5.914, 3.477, 17.941], [5.899, 9.254, 17.942], [2.045, 6.167, 17.972], [2.073, 0.386, 17.914], [4.841, 0.563, 18.601], [4.85, 6.463, 18.474], [1.002, 3.327, 18.57], [1.019, 8.954, 18.426], [3.531, 4.252, 19.398], [3.389, 9.977, 19.362], [7.242, 5.479, 19.337], [7.369, 11.13, 19.356], [7.143, 1.882, 19.431], [7.043, 7.736, 19.449], [3.29, 1.984, 19.505], [3.205, 7.72, 19.469]]}, "structure_relaxed_in_r2scan": {"lattice_angstrom": [[7.693, 0.0, 0.0], [0.0, 11.539, 0.0], [2.861, -2.958, 34.463]], "species": ["P", "P", "P", "P", "Ru", "Ru", "Ru", "Ru", "Ru", "Ru", "Ru", "Ru", "Ru", "Ru", "Ru", "Ru", "P", "P", "P", "P", "Ru", "Ru", "Ru", "Ru", "Si", "Si", "Si", "Ru", "Si", "Si", "Si", "Ru", "Si", "Si", "Si", "Si", "Si", "Si", "Si", "Si", "Si", "Si", "Si", "Si", "Si", "Si", "Si", "Si", "Si", "Si", "Si", "Si", "Si", "Si", "Si", "Si", "Si", "Si", "Si", "Si", "Si", "Si", "Si", "Si", "Si", "Si", "Si", "Si", "Si", "Si", "Si", "Si", "Si", "Si", "Si", "Si", "Si", "Si", "Si", "Si", "Si", "Si", "Si", "Si", "Si", "Si", "Si", "Si", "Si", "Si", "Si", "Si", "Si", "Si", "Si", "Si", "Si", "Si", "Si", "Si", "Si", "Si", "Si", "Si", "Si", "Si", "Si", "Si", "Si", "Si", "Si", "Si", "Si", "Si", "Si", "Si", "Si", "Si", "Si", "Si", "Si", "Si", "Si", "Ru", "Ru", "Ru", "Ru", "Ru", "Ru", "Ru", "Ru", "P", "Ru", "Ru", "Ru", "Ru", "P", "P", "P", "P", "P", "P", "P", "Ru", "Ru", "Ru", "Ru", "Ru", "Ru", "Ru", "Ru", "Ru", "Ru", "Ru", "Ru", "Ru", "Ru", "Ru", "Ru", "P", "P", "P", "P", "P", "P", "P", "P", "Ru", "Ru", "Ru", "Ru", "Ru", "Ru", "Ru", "Ru", "Ru", "Ru", "Ru", "Ru", "Ru", "Ru", "Ru", "Ru", "P", "P", "P", "P"], "cartesian_positions_angstrom": [[2.569, 2.102, -13.971], [6.458, 7.878, -13.933], [6.348, 2.003, -13.766], [2.556, 7.849, -13.842], [6.217, 4.276, -13.825], [2.454, 5.556, -13.847], [2.319, 11.429, -13.854], [6.113, 10.113, -13.826], [4.833, 6.653, -12.96], [1.012, 3.468, -13.035], [0.809, 9.042, -12.837], [4.702, 0.75, -12.639], [3.584, 9.502, -12.507], [7.59, 0.429, -12.463], [3.844, 3.471, -12.48], [7.52, 6.328, -12.401], [5.771, 4.905, -11.686], [5.883, 10.724, -11.606], [1.999, 10.813, -11.562], [2.3, 4.772, -11.546], [2.219, 1.538, -11.478], [2.493, 7.051, -11.467], [6.397, 2.725, -11.379], [5.814, 8.517, -11.19], [0.448, 7.838, -10.584], [4.282, 1.95, -10.599], [4.527, 6.587, -10.498], [0.128, 10.159, -10.346], [3.576, 8.938, -10.27], [0.168, 1.16, -10.14], [7.32, 5.567, -10.022], [1.13, 3.798, -9.93], [1.814, 6.089, -9.276], [2.215, 1.754, -8.976], [6.064, 9.486, -8.876], [5.878, 2.003, -8.916], [1.869, 9.618, -8.759], [5.556, 5.812, -8.58], [1.921, 3.75, -7.638], [5.749, 11.503, -7.631], [1.927, 7.649, -7.474], [2.004, 11.525, -7.442], [5.726, 3.802, -7.423], [5.811, 7.743, -7.34], [3.911, 0.014, -6.114], [3.777, 3.838, -6.152], [3.836, 7.7, -6.093], [-0.013, 0.005, -6.186], [0.033, 3.848, -6.154], [0.053, 7.675, -6.064], [3.846, 1.923, -4.76], [3.846, 5.77, -4.76], [3.846, 9.616, -4.76], [0.0, 1.923, -4.76], [0.0, 5.77, -4.76], [0.0, 9.616, -4.76], [5.77, 9.616, -3.4], [5.77, 1.923, -3.4], [5.77, 5.77, -3.4], [1.923, 9.616, -3.4], [1.923, 1.923, -3.4], [1.923, 5.77, -3.4], [5.77, 11.539, -2.04], [5.77, 3.846, -2.04], [5.77, 7.693, -2.04], [1.923, 11.539, -2.04], [1.923, 3.846, -2.04], [1.923, 7.693, -2.04], [0.0, 7.693, -0.68], [0.0, 0.0, -0.68], [0.0, 3.846, -0.68], [3.846, 7.693, -0.68], [3.846, 0.0, -0.68], [3.846, 3.846, -0.68], [0.0, 9.616, 0.68], [0.0, 1.923, 0.68], [0.0, 5.77, 0.68], [3.846, 9.616, 0.68], [3.846, 1.923, 0.68], [3.846, 5.77, 0.68], [1.923, 5.77, 2.04], [1.923, 9.616, 2.04], [1.923, 1.923, 2.04], [5.77, 5.77, 2.04], [5.77, 9.616, 2.04], [5.77, 1.923, 2.04], [1.923, 7.693, 3.4], [1.923, 11.539, 3.4], [1.923, 3.846, 3.4], [5.77, 7.693, 3.4], [5.77, 11.539, 3.4], [5.77, 3.846, 3.4], [3.846, 3.846, 4.76], [3.846, 7.693, 4.76], [3.846, 0.0, 4.76], [0.0, 3.846, 4.76], [0.0, 7.693, 4.76], [0.0, 0.0, 4.76], [3.853, 5.776, 6.127], [3.828, 9.609, 6.136], [3.844, 1.924, 6.124], [7.686, 5.773, 6.128], [7.711, 9.607, 6.133], [7.69, 1.923, 6.099], [5.767, 9.534, 7.478], [1.905, 1.939, 7.467], [1.922, 5.85, 7.489], [5.787, 1.932, 7.474], [5.769, 5.733, 7.515], [1.923, 9.652, 7.561], [5.859, 11.496, 8.758], [1.915, 3.888, 8.801], [5.768, 7.65, 8.94], [1.952, 7.718, 8.993], [5.871, 3.802, 8.957], [2.039, 0.096, 8.982], [0.048, 10.697, 10.074], [3.898, 4.698, 10.073], [4.032, 10.568, 10.105], [0.089, 4.68, 10.131], [7.622, 8.289, 10.361], [3.834, 7.172, 10.371], [3.506, 1.409, 10.539], [6.227, 6.37, 11.052], [2.381, 9.173, 11.105], [6.023, 0.313, 11.118], [2.253, 3.424, 11.152], [1.323, 6.495, 11.216], [5.154, 8.973, 11.427], [5.128, 3.066, 11.341], [1.258, 0.659, 11.446], [7.278, 2.054, 12.194], [7.546, 9.813, 12.346], [3.714, 5.546, 12.346], [3.692, 11.305, 12.438], [7.542, 4.313, 12.439], [7.461, 7.514, 12.684], [3.55, 7.848, 12.701], [3.532, 2.059, 12.813], [1.822, 10.582, 13.443], [5.751, 10.654, 13.514], [1.857, 4.845, 13.522], [5.651, 4.894, 13.524], [5.569, 1.403, 13.633], [1.526, 2.552, 13.663], [5.476, 7.162, 13.747], [1.633, 8.325, 13.771], [4.042, 3.61, 14.562], [4.088, 9.414, 14.563], [0.208, 6.075, 14.607], [0.264, 0.305, 14.467], [3.004, 0.592, 15.064], [3.019, 6.322, 15.086], [6.853, 3.408, 15.087], [6.877, 9.139, 15.097], [1.634, 4.195, 15.946], [1.627, 10.012, 15.931], [5.45, 5.496, 15.953], [5.492, 11.302, 15.928], [5.275, 2.02, 15.973], [5.257, 7.782, 15.999], [1.407, 1.934, 15.965], [1.428, 7.719, 16.029], [7.496, 4.856, 17.078], [7.496, 10.643, 17.058], [3.63, 4.866, 17.108], [3.652, 10.642, 17.048], [3.448, 2.582, 17.156], [3.407, 8.384, 17.134], [7.289, 1.38, 17.144], [7.25, 7.111, 17.116], [5.892, 3.516, 17.962], [5.882, 9.289, 17.957], [2.01, 6.19, 18.024], [2.052, 0.464, 17.917], [4.813, 0.579, 18.633], [4.81, 6.497, 18.532], [0.989, 3.323, 18.565], [0.976, 8.961, 18.453], [3.487, 4.246, 19.406], [3.318, 10.023, 19.411], [7.225, 5.486, 19.378], [7.361, 11.181, 19.36], [7.104, 1.932, 19.451], [7.008, 7.748, 19.473], [3.247, 1.987, 19.524], [3.165, 7.758, 19.51]]}}], "notes_on_the_results": {"notes": ["in 1 of its 3 cells the two crystals have mixed, so the interface isn't abrupt: the barrier there is that of the mixed layer found, and not of the contact's own crystal and face, and the interface energy includes the heat of that reaction, as far as this thin cell and short search let it go", "the search could add or remove atoms at the chemical potentials given, as if from a reservoir, and the interface energy includes what that gained; had the two crystals been their only source, with pure elements left over, the same cells would give 0.44 J/m², or less if those elements reacted in turn"]}, "run_times": ["structure search with the learned potential PET-MAD, 3 runs (140 to 192 atoms): 1,199 to 1,516 s each on 16 vCPUs (AMD EPYC).", "r²SCAN relaxation in our DFT code, 3 runs (140 to 192 atoms): 337 to 556 s each on 16 vCPUs (AMD EPYC, Intel Xeon).", "r²SCAN single point in our DFT code (192 atoms): 1,287 s on 16 vCPUs (Intel Xeon).", "r²SCAN single point in our DFT code, 2 runs (140 to 187 atoms): 123 to 195 s each on 16 vCPUs (AMD EPYC)."]}